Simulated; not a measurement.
{"series": "Cu in place of Ir at the grain boundaries of IrAl (CsCl type)", "what_changes": "the boundary", "about": "These values are gathered from the members' own records, and the series may have further members that aren't given here. A pair of members is compared in the methods that have both. The methods disagree on it if two put it in opposite orders, each by more than any stated margin, and it's otherwise too close to tell if one is within that margin. Signs are counted likewise. A percentage is null where the mean size is within the margin. Agreement between methods doesn't show that they're right.", "quantities": [{"quantity": "segregation energy, in eV: the guest's lowest form at the boundary less its lowest in the bulk, so negative where it's bound", "methods_and_checks": ["r²SCAN relaxations, from a learned potential's search, with the other methods as single points on those structures, scaled to their own lattices. They're at 0 K, with one guest in a small periodic cell. A guest is kept to its named sort of site, in the bulk too, though it may prefer another. In our tests on 6 cases in conducting compounds, twice the area moved the lowest segregation energy by 0.03 eV on average (3% of the mean size, and at most 0.05 eV), and the change in the work of separation by 0.02 eV on average (2% of the mean size, and at most 0.03 eV). Harder searches on other potentials found a form over 0.05 eV lower, in the bulk or at the boundary, in 1 of 20 random cases, and on the faces in 1 of 20. The wider cells were of NiAl, RuAl and TiN, the searches were in those, ZrN and TaN, and neither had a silicide or an antisite. Too few measurements could be compared to pass or fail our segregation energies in conducting compounds. Against the only one, a loosely measured free energy in NiAl, r²SCAN bound the guest too strongly, by 438% of the measured size."], "members": [{"member": "Σ3 (112)[1-10] symmetric tilt boundary", "r²SCAN": -0.54, "PBEsol": -0.48, "RPBE": -0.47}, {"member": "Σ5 (310)[001] symmetric tilt boundary", "r²SCAN": -0.44, "PBEsol": -0.46, "RPBE": -0.45}, {"member": "Σ3 (111)[1-10] symmetric tilt boundary", "r²SCAN": -0.51, "PBEsol": -0.52, "RPBE": -0.48}], "agreement": {"margin": 0.05, "all methods": {"on_each_member's_sign": {"agree": 3, "disagree": 0}, "on_each_pair's_order": {"agree": 0, "disagree": 0, "too_close_to_tell": 3}}, "PBEsol against r²SCAN": {"on_each_member's_sign": {"agree": 3, "disagree": 0}, "on_each_pair's_order": {"agree": 1, "disagree": 0, "too_close_to_tell": 2}, "mean_difference": 0.01, "mean_absolute_difference_as_percent_of_the_mean_size": 6.0, "mean_absolute_difference_in_changes_between_members_as_percent_of_their_mean_size": 80.0}, "RPBE against r²SCAN": {"on_each_member's_sign": {"agree": 3, "disagree": 0}, "on_each_pair's_order": {"agree": 0, "disagree": 0, "too_close_to_tell": 3}, "mean_difference": 0.03, "mean_absolute_difference_as_percent_of_the_mean_size": 7.4, "mean_absolute_difference_in_changes_between_members_as_percent_of_their_mean_size": 80.0}}}, {"quantity": "change in the ideal work of separation, in eV for each guest, when the boundary is parted into two free faces, with the guest in its lowest form on or just under either face", "methods_and_checks": ["r²SCAN relaxations, from a learned potential's search, with the other methods as single points on those structures, scaled to their own lattices. They're at 0 K, with one guest in a small periodic cell. A guest is kept to its named sort of site, in the bulk too, though it may prefer another. In our tests on 6 cases in conducting compounds, twice the area moved the lowest segregation energy by 0.03 eV on average (3% of the mean size, and at most 0.05 eV), and the change in the work of separation by 0.02 eV on average (2% of the mean size, and at most 0.03 eV). Harder searches on other potentials found a form over 0.05 eV lower, in the bulk or at the boundary, in 1 of 20 random cases, and on the faces in 1 of 20. The wider cells were of NiAl, RuAl and TiN, the searches were in those, ZrN and TaN, and neither had a silicide or an antisite. Too few measurements could be compared to pass or fail our changes to cohesion in conducting compounds. r²SCAN had the right sign for 0 of 2 guests that mechanical tests find to strengthen NiAl's boundaries, or for 2 of 2 with the guest left where the cut finds it. No other compound was checked."], "members": [{"member": "Σ3 (112)[1-10] symmetric tilt boundary", "r²SCAN": -0.41, "PBEsol": -0.52, "RPBE": -0.42}, {"member": "Σ5 (310)[001] symmetric tilt boundary", "r²SCAN": -0.2, "PBEsol": -0.21, "RPBE": -0.21}, {"member": "Σ3 (111)[1-10] symmetric tilt boundary", "note": "Relaxed again without the guest, the host of the lowest form on the faces ends in another form, 0.33 eV below the clean parted cell in r²SCAN. The guest's energies there count from that host. If it takes that form only once the guest has gone, they're too high by as much. In r²SCAN, on the faces, the cell without the guest is magnetic, which may be an artefact. So its faces are metastable, and the value of a guest that disturbs them is unsure by up to about 0.3 eV.", "r²SCAN": -1.44, "PBEsol": -1.42, "RPBE": -1.28}], "agreement": {"margin": 0.05, "all methods": {"on_each_member's_sign": {"agree": 3, "disagree": 0}, "on_each_pair's_order": {"agree": 3, "disagree": 0}}, "PBEsol against r²SCAN": {"on_each_member's_sign": {"agree": 3, "disagree": 0}, "on_each_pair's_order": {"agree": 3, "disagree": 0}, "mean_difference": -0.0333, "mean_absolute_difference_as_percent_of_the_mean_size": 6.8, "mean_absolute_difference_in_changes_between_members_as_percent_of_their_mean_size": 10.5}, "RPBE against r²SCAN": {"on_each_member's_sign": {"agree": 3, "disagree": 0}, "on_each_pair's_order": {"agree": 3, "disagree": 0}, "mean_difference": 0.0467, "mean_absolute_difference_as_percent_of_the_mean_size": 8.8, "mean_absolute_difference_in_changes_between_members_as_percent_of_their_mean_size": 13.7}}}]}